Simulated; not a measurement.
{"formula": "ZnSiO3", "space_group": "Ibam", "property": "effective masses", "method": {"name": "r²SCAN without spin–orbit coupling or phonons, as the bare bands' conductivity masses, averaged over each edge's carriers at 300 K", "program": "The DFT code and BoltzTraP2 26.3.1", "known_error": "We have no test on bands as narrow as its holes', whose masses depend strongly on the functional, and whose real carriers often hop as small polarons, while in our tests the electrons' masses of 12 semiconductors were 8% off HSE06's."}, "notes": ["A carrier's mass is the harmonic mean over directions.", "The distance to the next band is the least at one k-point, among the states within 0.1 eV of the edge.", "Coordinates of k are in the reciprocal axes of the conventional cell.", "The remaining notes are on the crystal's structure and ground state.", "The gap in r²SCAN is typically 20 to 30% too narrow, by our tests."], "caution": "Some of these results are doubtful; see the notes after them.", "values": {"electron_mass_mₑ": 0.45, "electron_masses_by_direction_mₑ": {"along c": 0.43, "along a": 0.46, "along b": 0.47}, "electron_density_of_states_mass_mₑ": 0.45, "effective_density_of_conduction_states_at_300_K_per_cm3": 7.5e+18, "conduction_bottom_at": "Γ", "distance_to_the_next_conduction_band_eV": 2.68, "hole_mass_mₑ": 9.9, "hole_masses_by_direction_mₑ": {"along c": 8.2, "along a": 8.3, "along b": 16}, "hole_density_of_states_mass_mₑ": 14, "effective_density_of_valence_states_at_300_K_per_cm3": 1.3e+21, "valence_top_at": "near k = (0.73, 0, 0)", "distance_to_the_next_valence_band_eV": 0.0}, "structure": {"cell": {"a": 9.385, "b": 9.628, "c": 5.469}, "sites": [["Zn", "8g", 0, 0.1887, 0.25], ["Si", "8j", 0.2085, 0.4179, 0], ["O", "8f", 0.3345, 0, 0.25], ["O", "8j", 0.1189, 0.2742, 0], ["O", "8j", 0.12, 0.8962, 0]], "relaxed_in": "r²SCAN", "starting_structure": "a calculated one from the Materials Project"}, "ground_state": {"method": "r²SCAN", "program": "dft", "energy_above_hull_meV_per_atom": 39, "magnetic_order": "none"}, "notes_on_the_results": {"notes": ["HSE06 puts the valence top at zone-boundary point k = (0, 0.5, 0.5), so the holes' masses may differ from these.", "The remaining notes are on the crystal's structure and ground state.", "Another structure of this formula, a measured one (COD 2106565) in space group C2/c, lies 11 meV per atom below the crystal."]}, "run_times": {"this_property": ["r²SCAN single point with band energies, 5 runs (20 atoms, 45 k-points): from 11 s (bands at 51 k-points) to 22 s (bands at 320 k-points) on 16 vCPUs (AMD EPYC), summing to 77 s.", "r²SCAN single point with band energies (20 atoms, 45 k-points, bands at 1 k-point): 7 s on 4 vCPUs (AMD EPYC).", "BoltzTraP2, band interpolation and Boltzmann transport (20 atoms, 9 bands, 492 irreducible k-points): 6 s on 4 vCPUs (Intel Xeon).", "Together these used 21 vCPU-minutes."]}}